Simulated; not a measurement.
{"material": "amorphous Ti₀.₇Al₀.₃O₁.₃₅N₀.₃₄ on Si", "family": "amorphous insulators on silicon, germanium and other cubic channels", "design": {"channel": "Si", "host": "Ti", "guest": "Al", "share": 0.3, "nitrogen": 0.2}, "what": "one cell of amorphous Ti₀.₇Al₀.₃O₁.₃₅N₀.₃₄", "formula": "Al12Ti29N14O55", "method": "Quenched from the melt with the learned potential PET-MAD, which also gave the vibrations, and relaxed with its cell in r²SCAN (our DFT code). The gap with vibrations is from one snapshot, so its difference from the gap at rest is noisy. A gap is at Γ. It passes over one filled level for every 20 anions, and up to as many empty ones that are spread over fewer than ten atoms. The number of empty levels that are passed over is 1 in r²SCAN, 1 in HSE06, and in dielectric-dependent PBE0 1 at rest and 0 in the snapshot. So those four gaps may not all end on the same level. With no empty level passed over in each, and the same filled ones, the gaps would be 2.54, 3.49, 4.01 and 3.92 eV. Our DFT code is version 0.2.0, and VASP is version 6.6.1, in our patched build r10. PET-MAD gives forces in two ways, as the gradient of its energy and by a quicker direct prediction, which needn't agree with it. This cell was quenched with the gradient, and the glasses in the method's own check against measurements with the direct forces. The optical permittivity is from r²SCAN in VASP.", "check_against_measurements": {"summary": "This method failed its check, against internal photoemission from one group on 12 channels and photoemission from seven groups on silicon. Between channels, a change in the insulator's conduction edge over the channel's valence edge was 0.68 eV off (root mean square), where 0.5 was allowed and predicting no change gives 0.70. A change of insulator was 0.69 eV off for electrons, against 0.64, and 0.87 for holes, against 0.92. Without silica, both were about twice as far off as predicting no change. Against internal photoemission, the conduction edges of insulators other than silica lay 0.5 eV too low on silicon, on average, and 0.5 eV too high on germanium. Barriers for holes were 0.7 eV too high on average, and Al₂O₃'s and HfO₂'s on silicon 0.9 to 2.3 eV too high. Nine of the alloy channels weren't compared, SiGe among them. The channel's gap, which the barrier for electrons subtracts, is unchecked, as are the density, the permittivity and the bonds.", "properties": {}}, "caveats": ["By our own rule, a cell is partly crystallised if its cations' strongest Bragg peak is over half a perfect crystal's. Glassy ones have 0.15 to 0.4 of it, and some lie between.", "The hybrid's gaps of these glasses can miss those of real films by about 2 eV either way. Silica's is 9.9 eV against a measured 8.9 (Afanas'ev and Stesmans, 2000)."], "quench_ps": 14.1, "partly_crystallised": false, "density_g_cm3": 3.305, "optical_permittivity_zz": 4.501, "gap_ev": {"r2scan": 2.629, "hse06": 3.573, "dielectric_dependent_pbe0": 4.098, "dielectric_dependent_pbe0_with_vibrations": 3.922}, "cations": {"Al": {"anions_around": 4.25, "median_bond_angstrom": 1.78}, "Ti": {"anions_around": 5.172, "median_bond_angstrom": 1.946}}, "largest_force_left_ev_angstrom": 0.047, "structure_from_learned_potential": {"lattice_angstrom": [[11.2, 0.0, 0.0], [0.0, 11.2, 0.0], [0.0, 0.0, 11.2]], "sites_fractional": [["O", 0.5694, 0.117, 0.6169], ["O", 0.5337, 0.2967, 0.0999], ["O", 0.6409, 0.033, 0.1106], ["O", 0.1511, 0.0989, 0.0877], ["O", 0.1452, 0.778, 0.5511], ["Al", 0.2803, 0.2932, 0.4627], ["O", 0.948, 0.1746, 0.9439], ["N", 0.0602, 0.5408, 0.5256], ["O", 0.9817, 0.2259, 0.4042], ["Ti", 0.7861, 0.3701, 0.6247], ["N", 0.0974, 0.7167, 0.7656], ["Al", 0.8283, 0.19, 0.4058], ["O", 0.5463, 0.6954, 0.5099], ["O", 0.2554, 0.868, 0.3177], ["Ti", 0.6762, 0.2351, 0.1149], ["O", 0.6855, 0.5398, 0.9165], ["Al", 0.4266, 0.1867, 0.8111], ["Ti", 0.8192, 0.8781, 0.4495], ["Ti", 0.0368, 0.0492, 0.4501], ["Ti", 0.6748, 0.0221, 0.9062], ["Ti", 0.9078, 0.8319, 0.9249], ["O", 0.8513, 0.8014, 0.1186], ["O", 0.4148, 0.9501, 0.4958], ["Ti", 0.0014, 0.0501, 0.0375], ["O", 0.3919, 0.962, 0.0373], ["O", 0.117, 0.4803, 0.7581], ["O", 0.5502, 0.8096, 0.2026], ["O", 0.0866, 0.9985, 0.6107], ["O", 0.2991, 0.2641, 0.1774], ["O", 0.9164, 0.0488, 0.1752], ["O", 0.1175, 0.2079, 0.7861], ["Ti", 0.0369, 0.5785, 0.8644], ["O", 0.3367, 0.1243, 0.6916], ["O", 0.2518, 0.6382, 0.4109], ["N", 0.1855, 0.3725, 0.3515], ["N", 0.742, 0.3302, 0.7816], ["Ti", 0.171, 0.818, 0.8903], ["Ti", 0.1688, 0.6227, 0.6243], ["Ti", 0.6625, 0.6177, 0.5992], ["O", 0.4718, 0.5605, 0.2806], ["Ti", 0.3686, 0.5954, 0.9612], ["O", 0.2411, 0.5507, 0.187], ["O", 0.8281, 0.7036, 0.3601], ["O", 0.9291, 0.4442, 0.9067], ["O", 0.772, 0.2454, 0.2672], ["Ti", 0.8447, 0.296, 0.9211], ["O", 0.9476, 0.3399, 0.6283], ["Ti", 0.7197, 0.063, 0.6058], ["Ti", 0.3242, 0.0166, 0.358], ["O", 0.4529, 0.8549, 0.7151], ["N", 0.052, 0.8821, 0.992], ["N", 0.4574, 0.339, 0.7671], ["O", 0.3458, 0.1947, 0.9485], ["Ti", 0.788, 0.9463, 0.1584], ["Al", 0.8181, 0.5338, 0.0125], ["N", 0.5929, 0.8493, 0.9236], ["Ti", 0.4259, 0.4497, 0.6382], ["Ti", 0.1796, 0.0752, 0.7306], ["Al", 0.5062, 0.9506, 0.147], ["O", 0.3471, 0.4432, 0.9903], ["N", 0.1728, 0.1035, 0.3534], ["O", 0.9188, 0.4551, 0.3585], ["Ti", 0.0498, 0.3841, 0.4532], ["Ti", 0.4432, 0.8988, 0.8748], ["O", 0.8243, 0.9695, 0.9761], ["Ti", 0.9116, 0.6114, 0.4769], ["O", 0.9444, 0.5427, 0.1339], ["N", 0.8033, 0.5344, 0.5674], ["O", 0.7455, 0.041, 0.7651], ["Ti", 0.6029, 0.6803, 0.8779], ["Al", 0.874, 0.6767, 0.2123], ["O", 0.9106, 0.7671, 0.5585], ["O", 0.5003, 0.6376, 0.0445], ["Al", 0.1004, 0.5973, 0.1414], ["O", 0.3858, 0.4094, 0.4839], ["O", 0.5131, 0.0597, 0.8534], ["O", 0.7431, 0.2454, 0.5258], ["Ti", 0.5257, 0.8438, 0.5698], ["Al", 0.3821, 0.3069, 0.0557], ["Ti", 0.5719, 0.6523, 0.1918], ["Al", 0.0868, 0.3362, 0.7023], ["Al", 0.024, 0.8337, 0.6525], ["Ti", 0.8901, 0.3729, 0.2119], ["O", 0.3261, 0.7617, 0.9217], ["O", 0.7062, 0.1832, 0.9599], ["N", 0.5967, 0.4742, 0.6474], ["Ti", 0.1581, 0.2306, 0.24], ["Al", 0.4295, 0.0906, 0.5691], ["O", 0.1396, 0.6203, 0.9865], ["N", 0.2302, 0.977, 0.856], ["Ti", 0.3141, 0.5201, 0.3272], ["N", 0.683, 0.9038, 0.5517], ["N", 0.8569, 0.0443, 0.4827], ["O", 0.4329, 0.0405, 0.2509], ["O", 0.0188, 0.9008, 0.3905], ["Al", 0.2751, 0.0608, 0.9987], ["O", 0.9344, 0.8813, 0.7752], ["O", 0.3176, 0.5704, 0.6537], ["O", 0.8922, 0.6614, 0.925], ["O", 0.7317, 0.6049, 0.1507], ["Ti", 0.1464, 0.774, 0.3766], ["O", 0.4726, 0.5875, 0.8307], ["O", 0.0494, 0.6984, 0.2541], ["Ti", 0.6035, 0.4196, 0.8071], ["O", 0.6699, 0.7082, 0.7332], ["O", 0.1697, 0.3034, 0.5731], ["O", 0.0196, 0.3007, 0.1671], ["O", 0.7461, 0.9211, 0.308], ["O", 0.3703, 0.1681, 0.4519], ["N", 0.7852, 0.3654, 0.071]]}, "structure_after_r2scan": {"lattice_angstrom": [[11.286, -0.055, -0.272], [-0.055, 10.7, -0.11], [-0.272, -0.11, 11.608]], "sites_fractional": [["O", 0.5695, 0.0705, 0.6387], ["O", 0.5397, 0.3231, 0.0871], ["O", 0.6328, 0.0458, 0.1145], ["O", 0.1807, 0.1015, 0.0989], ["O", 0.1652, 0.7518, 0.5499], ["Al", 0.2753, 0.2988, 0.4812], ["O", 0.9563, 0.1676, 0.9412], ["N", 0.0581, 0.536, 0.5169], ["O", 0.9474, 0.2042, 0.3785], ["Ti", 0.7741, 0.3532, 0.6067], ["N", 0.1016, 0.7162, 0.756], ["Al", 0.7976, 0.1432, 0.3988], ["O", 0.5312, 0.6896, 0.5407], ["O", 0.2589, 0.8671, 0.3278], ["Ti", 0.6674, 0.2345, 0.1092], ["O", 0.7002, 0.5251, 0.9245], ["Al", 0.4173, 0.1885, 0.8264], ["Ti", 0.8331, 0.8854, 0.458], ["Ti", 0.0463, 0.0559, 0.4463], ["Ti", 0.6707, 0.0133, 0.905], ["Ti", 0.9056, 0.8979, 0.8748], ["O", 0.83, 0.817, 0.1578], ["O", 0.4104, 0.9463, 0.506], ["Ti", 0.022, 0.0701, 0.0573], ["O", 0.3994, 0.9558, 0.0411], ["O", 0.0731, 0.4794, 0.747], ["O", 0.5521, 0.808, 0.1972], ["O", 0.1265, 0.9959, 0.5882], ["O", 0.3174, 0.3165, 0.1851], ["O", 0.9184, 0.069, 0.1727], ["O", 0.1008, 0.2074, 0.7747], ["Ti", 0.0036, 0.5957, 0.8601], ["O", 0.3308, 0.1292, 0.7026], ["O", 0.2642, 0.6204, 0.3733], ["N", 0.1898, 0.3701, 0.3581], ["N", 0.7723, 0.3106, 0.767], ["Ti", 0.1532, 0.8288, 0.886], ["Ti", 0.1624, 0.6021, 0.6528], ["Ti", 0.6637, 0.6134, 0.6071], ["O", 0.4485, 0.5463, 0.2287], ["Ti", 0.3735, 0.5951, 0.8999], ["O", 0.1951, 0.5347, 0.1569], ["O", 0.8305, 0.7075, 0.3675], ["O", 0.9198, 0.4597, 0.9228], ["O", 0.7445, 0.226, 0.2664], ["Ti", 0.8507, 0.2879, 0.9254], ["O", 0.9343, 0.3282, 0.5904], ["Ti", 0.7306, 0.0432, 0.6214], ["Ti", 0.3276, 0.0177, 0.367], ["O", 0.451, 0.8525, 0.721], ["N", 0.0378, 0.912, 0.9839], ["N", 0.4778, 0.3369, 0.7868], ["O", 0.3473, 0.2071, 0.9598], ["Ti", 0.7859, 0.9687, 0.1694], ["Al", 0.8037, 0.5089, 0.0462], ["N", 0.5943, 0.8497, 0.9192], ["Ti", 0.4374, 0.4605, 0.6777], ["Ti", 0.1691, 0.0674, 0.7362], ["Al", 0.5033, 0.9566, 0.1572], ["O", 0.3329, 0.464, 0.976], ["N", 0.1775, 0.1089, 0.3511], ["O", 0.9222, 0.4413, 0.3327], ["Ti", 0.042, 0.3822, 0.444], ["Ti", 0.436, 0.8937, 0.8743], ["O", 0.8077, 0.9666, 0.9894], ["Ti", 0.9101, 0.6176, 0.4841], ["O", 0.9259, 0.583, 0.1194], ["N", 0.7943, 0.5283, 0.5489], ["O", 0.7683, 0.9948, 0.7791], ["Ti", 0.6284, 0.6814, 0.8758], ["Al", 0.85, 0.6747, 0.222], ["O", 0.9252, 0.7715, 0.5682], ["O", 0.5066, 0.638, 0.0067], ["Al", 0.0754, 0.6289, 0.1279], ["O", 0.3695, 0.413, 0.5455], ["O", 0.5065, 0.0595, 0.8632], ["O", 0.7216, 0.2127, 0.5177], ["Ti", 0.5267, 0.8538, 0.5843], ["Al", 0.3854, 0.3363, 0.0546], ["Ti", 0.553, 0.6443, 0.16], ["Al", 0.0618, 0.3281, 0.6827], ["Al", 0.06, 0.8395, 0.6327], ["Ti", 0.8967, 0.3059, 0.2347], ["O", 0.3138, 0.7564, 0.9091], ["O", 0.7, 0.1939, 0.9488], ["N", 0.615, 0.4551, 0.6551], ["Ti", 0.1819, 0.2361, 0.2392], ["Al", 0.4248, 0.0914, 0.5886], ["O", 0.1001, 0.6623, 0.9781], ["N", 0.2446, 0.9807, 0.8638], ["Ti", 0.2929, 0.4957, 0.2696], ["N", 0.6936, 0.8884, 0.5487], ["N", 0.8765, 0.0375, 0.5291], ["O", 0.4306, 0.044, 0.2607], ["O", 0.0136, 0.9051, 0.3955], ["Al", 0.2892, 0.0621, 0.0035], ["O", 0.0291, 0.9337, 0.7643], ["O", 0.3026, 0.5536, 0.734], ["O", 0.8925, 0.728, 0.8684], ["O", 0.7143, 0.5921, 0.1579], ["Ti", 0.1644, 0.7494, 0.3803], ["O", 0.505, 0.5941, 0.7998], ["O", 0.0541, 0.7083, 0.2603], ["Ti", 0.6369, 0.4005, 0.8069], ["O", 0.6949, 0.7054, 0.7376], ["O", 0.148, 0.2888, 0.5631], ["O", 0.0383, 0.2767, 0.1685], ["O", 0.7651, 0.9888, 0.3296], ["O", 0.372, 0.1736, 0.4716], ["N", 0.8067, 0.3417, 0.0863]]}, "run_times": ["r²SCAN and HSE06 on the channel's crystal in our DFT code (8 atoms): 26 s on 16 vCPUs (Intel Xeon).", "melt and quench of the insulator on the channel with PET-MAD, 10 runs (226 atoms): 1,155 to 1,613 s each on 16 vCPUs (AMD EPYC).", "r²SCAN relaxation of the stack in our DFT code, 10 runs (226 atoms): 199 to 655 s each on 16 vCPUs (AMD EPYC, Intel Xeon).", "melt, quench and vibrations of the glass with PET-MAD, on its energy's gradient, 6 runs (110 atoms): 2,274 to 2,552 s each on 4 vCPUs (Intel Xeon).", "r²SCAN relaxation of the glass in our DFT code, 6 runs (110 atoms): 135 to 462 s each on 16 vCPUs (AMD EPYC, Intel Xeon).", "levels of the glass in our DFT code, once with HSE06 and twice with dielectric-dependent PBE0, 6 runs (110 atoms): 293 to 779 s each on 16 vCPUs (AMD EPYC, Intel Xeon)."]}